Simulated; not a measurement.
{"formula": "AgBO2", "space_group": "I-42d", "property": "band gap", "method": {"name": "HSE06, without phonons or spin–orbit coupling, but for the values that name the coupling", "program": "dft", "known_error": "In our tests on 80 compounds of Cu or Ag, HSE06 missed the measured gap by 0.35 eV on average, and was usually too narrow."}, "notes": ["HSE06's band edges were sought on its k-mesh, at points where the ground state's bands lie at or near their edges, and where its own levels pointed to a narrower gap. So a place that symmetry doesn't fix is usually taken from those bands, and is only rough.", "Coordinates of k are in the reciprocal axes of the conventional cell."], "caution": "The crystal's structure or ground state is in some doubt; see the notes after the results.", "values": {"band_gap_eV": 2.88, "gap_type": "indirect", "valence_top_at": "near k = (0.38, 0.38, 0)", "conduction_bottom_at": "Γ", "least_direct_gap_eV": 3.34, "least_direct_gap_at": "Γ", "band_gap_with_spin_orbit_eV": 2.81}, "structure": {"cell": {"a": 4.671, "c": 6.761}, "sites": [["Ag", "4a", 0, 0, 0], ["B", "4b", 0, 0, 0.5], ["O", "8d", 0.4108, 0.25, 0.125]], "relaxed_in": "r²SCAN", "starting_structure": "a guess, made by putting other elements into a known structure and scaling its cell"}, "ground_state": {"method": "r²SCAN", "program": "dft", "energy_above_hull_meV_per_atom": 133, "band_gap_eV": 1.73, "magnetic_order": "none"}, "notes_on_the_results": {"notes": ["The gap with spin–orbit coupling is HSE06's, less the 0.07 eV that the coupling takes from the gap in r²SCAN on this structure.", "The remaining notes are on the crystal's structure and ground state.", "The crystal's relaxation moved far from the starting structure.", "Another structure of this formula, one from the Materials Project in space group Pbcn, lies 133 meV per atom below the crystal."]}, "run_times": {"this_property": ["HSE06 single point with band energies (8 atoms, 5×5×5 k-mesh, bands at 6 k-points): 15 s on 16 vCPUs (AMD EPYC).", "r²SCAN+SOC single point with band energies (8 atoms, 5×5×5 k-mesh, with a search for the band edges over many further k-points): 9 s on 16 vCPUs (AMD EPYC).", "Together these used 6.4 vCPU-minutes.", "Of these, the runs added for a study of the band edges with spin–orbit coupling (methods run: r²SCAN+SOC) used 2.4 vCPU-minutes.", "A calculation may also rest on runs that weren't added for it."]}}